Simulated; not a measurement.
{"series": "Loss of a proton from Sc(III) with 1 × L-tartrate, at a net charge of q", "what_changes": "the net charge q, by protons", "about": "These values are gathered from the members' own records, and the series may have further members that aren't given here. A pair of members is compared in the methods that have both. The methods disagree on it if two put it in opposite orders, each by more than any stated margin, and it's otherwise too close to tell if one is within that margin. Signs are counted likewise. A percentage is null where the mean size is within the margin. Agreement between methods doesn't show that they're right.", "quantities": [{"quantity": "pKa, with 12 outer waters", "methods_and_checks": ["Single points in def2-TZVPD and SMD water, with any CCSD(T) in a local approximation (DLPNO) and near its basis limit, on B3LYP-D4's structures and vibrations of the lowest forms that a learned potential proposed, at 25 °C. Any CCSD(T) has ωB97M-V's outer waters. All methods share their arrangements, which scatter by about 6 kJ/mol a solute, so small differences between members may be chance. Against 183 pKa values of complexes and oxoacids that were measured, or follow from measured constants, ωB97M-V's values with 12 outer waters were 1.6 powers of ten off on average (26% of their mean size), with a mean error of −0.3. The other methods' average misses were: PBE0-D3(BJ) 2.2, r²SCAN-D4 2.6, CCSD(T) 2.1 (on 81). Between like-charged cases that differ only in the ion or the ligand, the 1548 changes were off by 55% of their measured mean size, and 90% of the 1221 of a power of ten or more had the right sign. Within one oxidation state, the 563 changes were off by 80% of their measured mean size, and 85% of the 362 of a power of ten or more had the right sign. The check of ωB97M-V, whose marks were 2 powers of ten, 50% and 85%, was missed. "], "members": [{"member": "q = +2", "note": "[Sc(C₄H₅O₆)(H₂O)₆]²⁺ ⇌ [Sc(C₄H₄O₆)(H₂O)₄]⁺ + 2 H₂O + H⁺.", "ωB97M-V": -0.1, "PBE0-D3(BJ)": -4.1, "r²SCAN-D4": -2.4}, {"member": "q = +1", "note": "[Sc(C₄H₄O₆)(H₂O)₄]⁺ ⇌ [Sc(C₄H₃O₆)(H₂O)₄] + H⁺.", "ωB97M-V": 3.7, "PBE0-D3(BJ)": 2.2, "r²SCAN-D4": 1.0}], "agreement": {"margin": 0.5, "all methods": {"on_each_member's_sign": {"agree": 1, "disagree": 0, "too_close_to_tell": 1}, "on_each_pair's_order": {"agree": 1, "disagree": 0}}, "PBE0-D3(BJ) against ωB97M-V": {"on_each_member's_sign": {"agree": 1, "disagree": 0, "too_close_to_tell": 1}, "on_each_pair's_order": {"agree": 1, "disagree": 0}, "mean_difference": -2.75, "mean_absolute_difference_as_percent_of_the_mean_size": 144.7, "mean_absolute_difference_in_changes_between_members_as_percent_of_their_mean_size": 65.8}, "r²SCAN-D4 against ωB97M-V": {"on_each_member's_sign": {"agree": 1, "disagree": 0, "too_close_to_tell": 1}, "on_each_pair's_order": {"agree": 1, "disagree": 0}, "mean_difference": -2.5, "mean_absolute_difference_as_percent_of_the_mean_size": 131.6, "mean_absolute_difference_in_changes_between_members_as_percent_of_their_mean_size": 10.5}}}, {"quantity": "pKa, with no outer waters", "methods_and_checks": ["Single points in def2-TZVPD and SMD water, with any CCSD(T) in a local approximation (DLPNO) and near its basis limit, on B3LYP-D4's structures and vibrations of the lowest forms that a learned potential proposed, at 25 °C. Each species' form was chosen by ωB97M-V, allowing for outer waters, and so needn't be its lowest without them, or in another method. Against 184 pKa values of complexes and oxoacids that were measured, or follow from measured constants, ωB97M-V's values with no outer waters were 3.7 powers of ten off on average (61% of their mean size), with a mean error of −1.6. The other methods' average misses were: PBE0-D3(BJ) 3.7, r²SCAN-D4 3.6, LC-ωPBE-D3(BJ) 3.8, CCSD(T) 4.3 (on 98). Between like-charged cases that differ only in the ion or the ligand, the 1583 changes were off by 91% of their measured mean size, and 87% of the 1256 of a power of ten or more had the right sign. Within one oxidation state, the 564 changes were off by 118% of their measured mean size, and 85% of the 363 of a power of ten or more had the right sign. The check of ωB97M-V, whose marks were 2 powers of ten, 50% and 85%, was missed. "], "members": [{"member": "q = +2", "note": "[Sc(C₄H₅O₆)(H₂O)₆]²⁺ ⇌ [Sc(C₄H₄O₆)(H₂O)₄]⁺ + 2 H₂O + H⁺.", "ωB97M-V": -6.9, "PBE0-D3(BJ)": -5.6, "r²SCAN-D4": -5.4, "LC-ωPBE-D3(BJ)": -6.0}, {"member": "q = +1", "note": "[Sc(C₄H₄O₆)(H₂O)₄]⁺ ⇌ [Sc(C₄H₃O₆)(H₂O)₄] + H⁺.", "ωB97M-V": 2.2, "PBE0-D3(BJ)": 4.5, "r²SCAN-D4": 2.6, "LC-ωPBE-D3(BJ)": 5.1}], "agreement": {"margin": 0.5, "all methods": {"on_each_member's_sign": {"agree": 2, "disagree": 0}, "on_each_pair's_order": {"agree": 1, "disagree": 0}}, "PBE0-D3(BJ) against ωB97M-V": {"on_each_member's_sign": {"agree": 2, "disagree": 0}, "on_each_pair's_order": {"agree": 1, "disagree": 0}, "mean_difference": 1.8, "mean_absolute_difference_as_percent_of_the_mean_size": 39.6, "mean_absolute_difference_in_changes_between_members_as_percent_of_their_mean_size": 11.0}, "r²SCAN-D4 against ωB97M-V": {"on_each_member's_sign": {"agree": 2, "disagree": 0}, "on_each_pair's_order": {"agree": 1, "disagree": 0}, "mean_difference": 0.95, "mean_absolute_difference_as_percent_of_the_mean_size": 20.9, "mean_absolute_difference_in_changes_between_members_as_percent_of_their_mean_size": 12.1}, "LC-ωPBE-D3(BJ) against ωB97M-V": {"on_each_member's_sign": {"agree": 2, "disagree": 0}, "on_each_pair's_order": {"agree": 1, "disagree": 0}, "mean_difference": 1.9, "mean_absolute_difference_as_percent_of_the_mean_size": 41.8, "mean_absolute_difference_in_changes_between_members_as_percent_of_their_mean_size": 22.0}}}]}